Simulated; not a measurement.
{"formula": "Y4SbAs2Se", "space_group": "P2/m", "property": "optical response and colour of a metal", "method": {"name": "r²SCAN+rVV10", "program": "dft", "known_error": "In our tests on 21 metals, its reflectance near 633 nm missed the measured one by 4 percentage points in the median, but by 19 to 28 in copper, TiN and AuAl₂, and in an earlier test by 38 in VN."}, "notes": ["The spectrum is that of independent particles, without local fields or spin–orbit coupling. The free electrons' damping isn't calculated, but taken as 0.1 eV. The transitions between bands are smeared by 0.1 eV, and their lifetimes, which would smooth peaks and dips, are left out.", "A reflectance is a flat surface's at normal incidence, and the colour is that of its mirror reflection in daylight. They and ε are means over polarisations. The film is free-standing and has that mean ε, and the sunlight is AM1.5G. The sphere is far smaller than the wavelength, and a value for a range is a mean over photon energy.", "The lowest plasmon is taken as the first energy at which ε₁ rises through zero with an ε₂ under 2, or under 5 if that zero is sharp. The strongest peak of energy loss can lie far higher."], "values": {"unscreened_plasma_energy_of_free_electrons_eV": 3.73, "least_unscreened_plasma_energy_over_polarisations_eV": 3.65, "polarisation_of_plasmon_and_onset": "none, as they are those of the mean ε", "lowest_plasmon_eV": 1.07, "interband_onset_eV": null, "width_of_clear_window_above_plasmon_eV": 0.06, "reflectance_percent": {"450 nm": 34, "550 nm": 32, "633 nm": 30, "650 nm": 30}, "permittivity_at_633_nm": {"ε1": 8.5, "ε2": 6.1}, "interband_ε2": {"0.5 eV": 2.4, "0.75 eV": 0.78, "1 eV": 0.55, "1.25 eV": 1.8, "1.5 eV": 3.5, "2 eV": 6.1, "3 eV": 9.3, "5 eV": 9.0}, "colour_CIELAB": {"L*": 63, "a*": -1, "b*": -3, "C*": 3}, "sunlight_absorbed_by_an_opaque_piece_percent": 64, "daylight_through_a_10_nm_film_percent": 47, "width_of_hyperbolic_range_eV": 0.0, "absorption_of_a_small_sphere_in_water_um2_per_um3": {"400 to 700 nm": 10, "700 to 1350 nm": 11}, "mean_interband_ε2_from_800_to_2500_nm": 1.5}, "structure": {"cell": {"a": 7.197, "b": 4.153, "c": 7.237, "beta": 109.28}, "sites": [["Y", "2m", 0.2475, 0, 0.736], ["Y", "2n", 0.2579, 0.5, 0.2651], ["Sb", "1a", 0, 0, 0], ["As", "1f", 0, 0.5, 0.5], ["As", "1g", 0.5, 0, 0.5], ["Se", "1e", 0.5, 0.5, 0]], "relaxed_in": "r²SCAN+rVV10", "starting_structure": "a calculated one from the Alexandria database"}, "ground_state": {"method": "r²SCAN+rVV10", "program": "dft", "energy_above_hull_meV_per_atom": 18, "magnetic_order": "none"}, "notes_on_the_results": {"notes": ["The free electrons' plasma energy is 3.73 eV (3.8 at 7° from a, 3.7 along b and 3.6 nearly perpendicular to the ab plane). With the transitions between bands, the lowest plasmon lies at 1.07 eV, where the mean ε₁ rises through zero and ε₂, with the free electrons' part, is 1.8.", "Up to 8 eV, the mean ε₂ of the transitions between bands has a local peak of 9.6 at 3.1 eV. It is already over 1 at 0.3 eV, the lowest energy that is looked at, so no onset is given. But it falls under 1 higher up. Counting only energies below 5 eV, it stays there longest from 0.68 eV, and that stretch ends at 1.13 eV. It stays under 1 from the plasmon up to 1.13 eV, which is a clear window of 0.06 eV, less than the transitions are smeared by.", "At 633 nm, depending on the polarisation, the reflectance runs from 29 to 32%, a contrast of 3 points.", "Between 0.5 and 5 eV, a small sphere of it in water absorbs with its most prominent peak at 0.97 eV, where its cross-section for each volume is 45 μm² per μm³ and ε is −3.3 + 2.2i for the polarisation that absorbs most. The sphere's plasmon needs ε₁ near −3.5 and a small ε₂.", "From 5.62 eV to 6.03 eV, ε₁ is negative for one polarisation and positive for another, and that is the widest of several such stretches. But to count as hyperbolic it has to be larger in size than ε₂ in both, and no such range is 0.05 eV wide. Within that stretch it comes nearest at 5.82 eV, where ε is −0.49 + 8.5i nearly perpendicular to the ab plane and 0.52 + 9.2i along b."]}, "run_times": {"this_property": ["r²SCAN+rVV10 single point with independent-particle optics (8 atoms, 288 k-points, 72-point k-mesh for the optics, 131 bands, k·p interpolation between the k-points): 29 s on 16 vCPUs (AMD EPYC)."]}}